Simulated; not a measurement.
{"formula": "La8Ru3Rh", "space_group": "Cm", "property": "electric field gradients and quadrupole couplings", "method": {"name": "r²SCAN", "program": "dft", "known_error": "In our tests on 74 crystals, 83 quadrupole couplings of various elements lay typically 10% from the measured ones, and within 25% four times in five, though small ones can be far off."}, "notes": ["The gradients are for atoms at rest. Vzz is the tensor's principal value of largest size. A coupling is the size of eQVzz/h, for the isotope's tabulated quadrupole moment Q (Stone, IAEA, INDC(NDS)-0833, 2021). A site's number counts its element's sites in the structure's order."], "caution": "Some of these results are doubtful; see the notes after them.", "values": {"sites": {"La1": {"Vzz_1e21_V_per_m2": 24.0, "asymmetry": 0.04, "Vzz_axis": "towards a neighbouring Ru", "isotope": "139La", "quadrupole_coupling_size_MHz": 120, "highest_NQR_line_MHz": 25.6}, "La2": {"Vzz_1e21_V_per_m2": 17.2, "asymmetry": 0.37, "Vzz_axis": "along a (towards a neighbouring Ru)", "isotope": "139La", "quadrupole_coupling_size_MHz": 85.8, "highest_NQR_line_MHz": 18.1}, "La3": {"Vzz_1e21_V_per_m2": 15.0, "asymmetry": 0.64, "Vzz_axis": "towards a neighbouring Ru", "isotope": "139La", "quadrupole_coupling_size_MHz": 74.6, "highest_NQR_line_MHz": 15.3}, "La4": {"Vzz_1e21_V_per_m2": 18.9, "asymmetry": 0.01, "Vzz_axis": "along its bonds to Rh and Ru", "isotope": "139La", "quadrupole_coupling_size_MHz": 94.0, "highest_NQR_line_MHz": 20.1}, "La5": {"Vzz_1e21_V_per_m2": 5.35, "asymmetry": 0.74, "Vzz_axis": "along b (towards a neighbouring Ru)", "isotope": "139La", "quadrupole_coupling_size_MHz": 26.6, "highest_NQR_line_MHz": 5.38}, "La6": {"Vzz_1e21_V_per_m2": -3.02, "asymmetry": 0.45, "Vzz_axis": "at 84° to its shortest bond (to Ru)", "isotope": "139La", "quadrupole_coupling_size_MHz": 15.1, "highest_NQR_line_MHz": 3.16}, "La7": {"Vzz_1e21_V_per_m2": -4.99, "asymmetry": 0.19, "Vzz_axis": "towards a neighbouring Ru", "isotope": "139La", "quadrupole_coupling_size_MHz": 24.9, "highest_NQR_line_MHz": 5.31}, "La8": {"Vzz_1e21_V_per_m2": -3.83, "asymmetry": 0.43, "Vzz_axis": "at 90° to its shortest bond (to Rh)", "isotope": "139La", "quadrupole_coupling_size_MHz": 19.1, "highest_NQR_line_MHz": 4.02}, "Ru1": {"Vzz_1e21_V_per_m2": -5.14, "asymmetry": 0.65, "isotope": "101Ru", "quadrupole_coupling_size_MHz": 57.1, "highest_NQR_line_MHz": 16.0}, "Ru2": {"Vzz_1e21_V_per_m2": 2.83, "asymmetry": 0.67, "isotope": "101Ru", "quadrupole_coupling_size_MHz": 31.5, "highest_NQR_line_MHz": 8.79}, "Ru3": {"Vzz_1e21_V_per_m2": -1.3, "asymmetry": 0.54, "isotope": "101Ru", "quadrupole_coupling_size_MHz": 14.5, "highest_NQR_line_MHz": 4.14}, "Rh": {"Vzz_1e21_V_per_m2": 4.22, "asymmetry": 0.67}}}, "structure": {"cell": {"a": 17.275, "b": 5.638, "c": 9.17, "beta": 108.24}, "sites": [["La", "2a", 0, 0, 0], ["La", "2a", 0.0986, 0, 0.6678], ["La", "2a", 0.2069, 0, 0.3538], ["La", "2a", 0.3097, 0, 0.0058], ["La", "2a", 0.4292, 0, 0.6788], ["La", "2a", 0.5368, 0, 0.3224], ["La", "2a", 0.7743, 0, 0.6955], ["La", "2a", 0.8834, 0, 0.342], ["Ru", "2a", 0.0557, 0, 0.3069], ["Ru", "2a", 0.2588, 0, 0.723], ["Ru", "2a", 0.9531, 0, 0.7131], ["Rh", "2a", 0.3634, 0, 0.3199]], "relaxed_in": "r²SCAN", "starting_structure": "a calculated one from the Alexandria database"}, "ground_state": {"method": "r²SCAN", "program": "dft", "energy_above_hull_meV_per_atom": 84, "magnetic_order": "none"}, "notes_on_the_results": {"notes": ["At Ru1, Ru2, Ru3 and Rh, a coarser mesh of k-points may change the gradient by up to a quarter, or by 0.04 × 10²¹ V/m² where it is small."]}, "run_times": {"this_property": ["r²SCAN single point with electric field gradients, 2 runs (12 atoms): 27 s (225 k-points) and 56 s (525 k-points) on 16 vCPUs (AMD EPYC)."]}}